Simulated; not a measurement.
{"formula": "Ca8Rh2Au3", "space_group": "Cmmm", "property": "Bader charges", "method": {"name": "r²SCAN, with Bader's analysis of the density", "program": "our DFT code", "known_error": "In our tests on over 100 crystals, our DFT code's and VASP's mean charges of an element differed by 0.01 e in the median, and by about 0.3 e at most, in perchlorates, where our DFT code's match a calculation with all the electrons."}, "notes": ["Sites are numbered by element in the order of the structure's list, and are given only where an element's atoms differ by 0.05 e or more.", "A Bader charge is not an oxidation state: in a salt it's usually smaller, and in an alloy it also counts how the atoms share the space.", "Our own script averages the atoms' charges, and gives any maximum of the density on a bond between two like atoms of a non-metal or metalloid to those atoms.", "Electrons between the atoms, as in an electride, count as an atom's unless the density has a maximum there.", "The values leave out spin–orbit coupling."], "structure": {"cell": {"a": 9.916, "b": 14.094, "c": 4.971}, "sites": [["Ca", "4i", 0, 0.1322, 0], ["Ca", "4i", 0, 0.3691, 0], ["Ca", "8q", 0.2474, 0.1312, 0.5], ["Rh", "4j", 0, 0.254, 0.5], ["Au", "2c", 0.5, 0, 0.5], ["Au", "4g", 0.2499, 0, 0]], "relaxed_in": "r²SCAN", "starting_structure": "a calculated one from the Alexandria database"}, "values": {"mean_charges_e": {"Ca": 1.27, "Rh": -2.5, "Au": -1.72}, "charges_of_unlike_sites_e": {"Au1": -1.31, "Au2": -1.93}, "mean_basin_volumes_Å3": {"Ca": 16.2, "Rh": 47.9, "Au": 40.6}}, "ground_state": {"method": "r²SCAN", "program": "our DFT code", "energy_above_hull_meV_per_atom": 65, "magnetic_order": "none"}, "run_times": {"this_property": ["Our DFT code, r²SCAN single point with Bader charges (13 atoms, 250 k-points): 9 s on 16 vCPUs (AMD EPYC)."]}}